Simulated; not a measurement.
{"formula": "Mg2FeO2(BO3)", "space_group": "Pbam", "property": "a calculation that gave no result", "of": {"calculation": "magnetocrystalline anisotropy", "settings": {"functional": "r2SCAN", "self-consistent": false}}, "method": {"name": "magnetocrystalline anisotropy, for the crystal as relaxed in r²SCAN+U (U = 2.5 eV on Fe)", "program": "dft"}, "notes": ["The remaining notes are on the crystal's structure and ground state.", "In our tests on oxides, the gap in r²SCAN with a U missed measured ones by 0.5 eV on average, and was about as often too wide as too narrow.", "r²SCAN+U can choose the wrong magnetic order, or give one to a crystal that really has none."], "structure": {"cell": {"a": 9.265, "b": 12.317, "c": 3.007}, "sites": [["Mg", "2a", 0, 0, 0], ["Mg", "2d", 0, 0.5, 0.5], ["Mg", "4g", 0.0019, 0.282, 0], ["Fe", "4h", 0.239, 0.1161, 0.5], ["B", "4h", 0.2261, 0.8601, 0.5], ["O", "4g", 0.107, 0.1432, 0], ["O", "4g", 0.1169, 0.5766, 0], ["O", "4h", 0.1257, 0.3576, 0.5], ["O", "4h", 0.1491, 0.7632, 0.5], ["O", "4h", 0.1491, 0.9566, 0.5]], "relaxed_in": "r²SCAN+U (U = 2.5 eV on Fe)", "starting_structure": "a calculated one from the Materials Project"}, "ground_state": {"method": "r²SCAN+U", "program": "dft", "energy_above_hull_meV_per_atom": 0, "magnetic_order": "antiferromagnetic"}, "notes_on_the_results": {"notes": ["The anisotropy is not settled, since spin–orbit coupling cants the spins or mixes the levels too strongly for second variation to hold. Second variation gives K = 0.273 MJ/m³, which isn't given as a value. Spin–orbit coupling is added to the collinear state by second variation. In r²SCAN the spin moments within atomic spheres are Fe ±3.91, O1 ±0.28, O2 ±0.22, O4 ±0.07, O5 ±0.06 μB. This calculation leaves out the U, so its moments and gap differ from the ground state's. Without spin–orbit coupling, and on a rough k-mesh, the gap is about 1.1 eV. The finest k-mesh has 256 points, with 188 empty bands and a smearing of 0.05 eV."]}, "run_times": {"this_calculation": ["r²SCAN single point with force-theorem magnetic anisotropy, 2 runs (36 atoms, 32 k-points, spin-polarised): 92 s and 4.3 min (256-point k-mesh for the non-self-consistent bands) on 16 vCPUs (AMD EPYC).", "pymatgen, Ewald sums of magnetic dipoles: 1 s on 4 vCPUs (Intel Xeon).", "Together these used 93 vCPU-minutes."]}}